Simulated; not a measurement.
{"series": "The resistivity of foreign atoms between the sites of TiSi2", "what_changes": "the foreign element", "about": "These values are gathered from the members' own records, and the series may have further members that aren't given here. A pair of members is compared in the methods that have both. The methods disagree on it if two put it in opposite orders, each by more than any stated margin, and it's otherwise too close to tell if one is within that margin. Signs are counted likewise. A percentage is null where the mean size is within the margin. Agreement between methods doesn't show that they're right.", "quantities": [{"quantity": "the added resistivity in the dilute limit, in µΩ·cm per at.%, as a mean over directions", "methods_and_checks": ["The cold residual resistivity of a lone relaxed defect, by plane-wave PAW DFT, with no spin–orbit coupling. This method passed its lab check on elemental metals. The main method differed from the measured residual resistivities of 67 solutes and vacancies, in 12 elemental metals, by 30% on average, where our limit for passing is 35%. The 6 vacancies were off by a factor of 1.6 on average (5 too high), and the 12 solutes in cobalt by a factor of 1.6 on average (11 too low). The worst was a magnetic solute, too low by a factor of 4.9 in r²SCAN, but within a quarter in three other functionals. The main method differed from 6 less certain values, among them Ru's only two, by a factor of 2.3 on average. We found no measurement for Rh, Ir or a compound."], "members": [{"member": "H", "r²SCAN": 1.13, "PBEsol": 1.08, "RPBE": 1.15, "LAK": 1.15}, {"member": "B", "r²SCAN": 5.89, "PBEsol": 5.69, "RPBE": 5.85, "LAK": 5.96}, {"member": "C", "r²SCAN": 14.7, "PBEsol": 14.7, "RPBE": 14.7, "LAK": 14.5}, {"member": "N", "r²SCAN": 13.1, "PBEsol": 13.0, "RPBE": 13.0, "LAK": 13.3}, {"member": "O", "r²SCAN": 15.4, "PBEsol": 15.2, "RPBE": 15.5, "LAK": 15.5}, {"member": "F", "note": "A host atom has moved 0.83 Å from its site, so the name says only how the defect began, and the method is less reliable for it.", "r²SCAN": 22.2, "PBEsol": 22.6, "RPBE": 22.3, "LAK": 21.8}, {"member": "P as an extra atom that has pushed Si off its site", "note": "A host atom has moved 3.25 Å from its site, so the method is less reliable for it. The structure shown has only one of the two Si atoms that are off the sites. The other lies 4.89 Å from the guest, at -4.53 -1.04 1.49. In r²SCAN the pair of the guest and the pushed atom is hardly bound, if at all, as its energy is +0.02 eV against two separate defects, P on the Si site and an extra Si atom.", "r²SCAN": 11.5, "PBEsol": 11.0, "RPBE": 11.4, "LAK": 11.6}, {"member": "S as an extra atom that has pushed Si off its site", "note": "A host atom has moved 3.33 Å from its site, so the method is less reliable for it. In r²SCAN the pair of the guest and the pushed atom is hardly bound, if at all, as its energy is -0.02 eV against two separate defects, S on the Si site and an extra Si atom.", "r²SCAN": 15.4, "PBEsol": 14.6, "RPBE": 15.3, "LAK": 15.6}, {"member": "Cl as an extra atom that has pushed Si off its site", "note": "A host atom has moved 3.33 Å from its site, so the method is less reliable for it.", "r²SCAN": 20.7, "PBEsol": 19.5, "RPBE": 20.6, "LAK": 21.3}], "agreement": {"margin": 0.1, "all methods": {"on_each_member's_sign": {"agree": 9, "disagree": 0}, "on_each_pair's_order": {"agree": 34, "disagree": 0, "too_close_to_tell": 2}}, "PBEsol against r²SCAN": {"on_each_member's_sign": {"agree": 9, "disagree": 0}, "on_each_pair's_order": {"agree": 34, "disagree": 0, "too_close_to_tell": 2}, "mean_difference": -0.294, "mean_absolute_difference_as_percent_of_the_mean_size": 2.9, "mean_absolute_difference_in_changes_between_members_as_percent_of_their_mean_size": 7.1}, "RPBE against r²SCAN": {"on_each_member's_sign": {"agree": 9, "disagree": 0}, "on_each_pair's_order": {"agree": 35, "disagree": 0, "too_close_to_tell": 1}, "mean_difference": -0.0244, "mean_absolute_difference_as_percent_of_the_mean_size": 0.5, "mean_absolute_difference_in_changes_between_members_as_percent_of_their_mean_size": 1.3}, "LAK against r²SCAN": {"on_each_member's_sign": {"agree": 9, "disagree": 0}, "on_each_pair's_order": {"agree": 35, "disagree": 0, "too_close_to_tell": 1}, "mean_difference": 0.0767, "mean_absolute_difference_as_percent_of_the_mean_size": 1.6, "mean_absolute_difference_in_changes_between_members_as_percent_of_their_mean_size": 4.0}}}]}